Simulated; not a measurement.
{"formula": "Eu2Os2Si2B", "space_group": "C2/m", "property": "magnetic ground state among collinear orders", "method": {"name": "r²SCAN", "program": "dft", "known_error": "On compounds whose moments are Eu's in our tests, it told rightly whether a magnet has a net moment or is an antiferromagnet in 40 of 65, gave a net moment to 25 of the 51 antiferromagnets, and gave moments to all 6 that have no magnetic order. Its competing phases and elements may have used any of our builds. Put on one zero, their energies agreed within 0.13 meV per atom in nine of ten, but about one magnetic run in fifty ended in another state."}, "notes": ["The moments are spins alone, and a site's is that within a sphere whose radius is about 0.4 of its atom's shortest bond.", "The values with spin–orbit coupling rest on a further run, with no atom moved and the spins started along c. All the others leave it out.", "r²SCAN puts Eu's filled 4f levels too high, which narrows the gap of a compound of divalent Eu or closes it, and its volume can be 5% too small. It also binds trivalent Eu too weakly, by about 0.6 eV for each Eu atom beyond its usual error, in our test against measurement.", "r²SCAN can choose the wrong magnetic order in a metal."], "caution": "Some of these results are doubtful; see the notes after them.", "structure": {"cell": {"a": 11.24, "b": 4.21, "c": 7.29, "beta": 130.44}, "sites": [["Eu", "4i", 0.4304, 0, 0.1701], ["Os", "4i", 0.2091, 0, 0.3228], ["Si", "4i", 0.1673, 0, 0.6061], ["B", "2a", 0, 0, 0]], "relaxed_in": "r²SCAN", "starting_structure": "a guess, made by putting other elements into another crystal's structure, and relaxing or resizing it with learned potentials"}, "values": {"magnetic_order": "antiferromagnetic", "kind_of_order_is_decided_in_this_method": false, "net_moment_μB_per_formula_unit": 0.0, "site_moments_μB": {"Eu": [6.61, -6.61]}, "with_spin_orbit": {"sizes_of_spin_moments_μB": {"Eu": 6.57}}, "without_it_on_the_same_k_points": {"sizes_of_spin_moments_μB": {"Eu": 6.61}}, "list_of_orders": [{"order": "the ground state's order (spins opposed in all of the Eu–Eu pairs at 3.69 Å, none at 3.74 Å and all at 3.97 Å)", "energy_meV_per_magnetic_atom": -3.4}, {"order": "parallel spins", "energy_meV_per_magnetic_atom": 0}, {"order": "spins opposed in none of the Eu–Eu pairs at 3.69 Å, none at 3.74 Å and all at 3.97 Å", "energy_meV_per_magnetic_atom": 1.2}, {"order": "spins opposed in none of the Eu–Eu pairs at 3.69 Å, half at 3.74 Å and all at 3.97 Å", "energy_meV_per_magnetic_atom": 2.5}]}, "ground_state": {"method": "r²SCAN", "program": "dft", "energy_above_hull_meV_per_atom": 0}, "notes_on_the_results": {"notes": ["By their coarse meshes of k-points, the list's energies can be several meV off.", "The magnetic order is undecided, since the lowest states are too close to rank with confidence. One of them has a net moment of 13.7 μB per formula unit, and the values are for another. Spins are opposed in all of the Eu–Eu pairs at 3.69 Å and in none at 3.74 Å. The spins form alternating (1 0 −1) layers, 3.6 Å apart.", "This is the lowest state found from 13 collinear starts. The list's distances and energies, per Eu, are from rougher runs with fewer k-points, on the structure relaxed from parallel spins. With the two compared states relaxed and with the full k-points, this state lies 3.7 meV per Eu below parallel spins. The list leaves out further states, from +4.1 up.", "Spin–orbit coupling takes the ground state's density of states at the Fermi level from 0.93 to 1.15 per eV per atom. So large a change may come from a sharp peak, and is then unreliable."]}}